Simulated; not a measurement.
{"reaction": "[Co(OH)(H₂O)₅]²⁺ + H⁺ + e⁻ ⇌ [Co(H₂O)₆]²⁺", "what": "Reduction of Co(III) with only water's ligands, at a net charge of +2, to Co(II), with a proton for each electron", "about": "An equilibrium in water at 25 °C and infinite dilution, of the sort that decides what wet etches, cleans and polishes dissolve and keep in solution. A complex here has one central atom, and is given in its lowest form found, with whatever number of bound waters that has. Ions and ligands are crossed to fill series, so many of these species would really precipitate, polymerise or react further, or form too slowly to be seen, and none of that is considered.", "series": ["Reduction of M(III) with only water's ligands, at a net charge of +2, to M(II), with a proton for each electron", "Reduction of Co(III) with only water's ligands, at a net charge of q, to Co(II), with a proton for each electron"], "method": {"solvent": "There are two models of the water, both inside a continuum. The fuller one gives each solute 12 explicit outer waters, beyond any that are bound to its centre. The other has no outer waters. The continuum has no hydrogen bonds, and hydrates small or highly charged ions too weakly, so without outer waters a reaction that neutralises charge is often too favourable by many powers of ten.", "structures": "The learned potential OrbMol-v2, with a cheap continuum and corrections from DFT, searched the number of bound waters, the donors, the protons' places, the shape and the conformation. The lowest forms were then relaxed in B3LYP-D4 by PySCF, in C-PCM water with SMD's radii, with def2-SVP on H to F, def2-TZVP on heavier atoms (less the main groups' f functions), and diffuse functions on N, chalcogens and halogens. They were ranked by their free energy in ωB97M-V, the main method, less 8 kJ/mol for each bound water, which is our estimate of its gain from outer waters. The lowest was given outer waters, as were any close second and any likely form with one or two more bound waters, which may last only among outer ones. The lowest of those was then taken, by that method and the potential's vibrations, or by DFT's own where those were in doubt. It's used in every method. The model with no outer waters uses the form from which that cluster was begun, which needn't be its own lowest. Except under its clusters, a species is described below as it is with no outer waters.", "outer_waters": "The learned potential searched about 250 arrangements of the outer waters on that form, and B3LYP-D4 relaxed the whole of the likeliest cluster in which the solute keeps its protons and ligands. Its vibrations are from one-sided differences of DFT's forces, less the potential's estimate of their anharmonic error. A solute X has the chemical potential of X(H₂O)₁₂, less that of (H₂O)₁₂ at a twelfth of the liquid's concentration. One minimum so stands for the liquid's many arrangements. Bound waters may come off as it relaxes, which leaves more than 12 outer ones, and those further ones are subtracted at water's own chemical potential. The solute's conformation isn't searched again among the waters, so it may keep an inner hydrogen bond that they would really open. A free ligand, or an ion with only water's ligands, usually has the mean of two or three independent searches. Any CCSD(T) value with outer waters is ωB97M-V's, plus what CCSD(T) changes in the reaction without them, in which each proton is for this counted as H₃O⁺ less H₂O. There is none if a species has another form among the waters.", "free_energies": "All methods share the terms for nuclear motion: a rigid rotor with B3LYP-D4's unscaled harmonic vibrations, from differences of its forces, with Grimme's free-rotor entropy for modes under about 100 cm⁻¹. Small imaginary wavenumbers, which waters' nearly free turns often give, count as real. The terms include the spin's multiplicity and the symmetry number, which for a complex and its clusters is that of its donors on the nearest ideal polyhedron, halved if it's chiral and its ligand isn't. A linear complex has the whole molecule's, if that is larger. Other forms, conformers and orbital degeneracy aren't counted. Solutes are at 1 mol/L, and water is the pure liquid.", "energies": "Final energies are single points by PySCF, in the def2-TZVPD basis with density fitting, in SMD's continuum of water at 25 °C, with SMD18's radii for Br and I and at least 2 Å for each metal. Elements past Kr have def2's scalar-relativistic core potentials, and there is no other relativity, no spin–orbit coupling and no counterpoise correction. The second continuum is C-PCM, with 1.2 times the van der Waals radii (1.32 Å for H, and at least 2.4 Å for metals) and no surface tensions. The values in a vacuum are on the same structures. There most ions with two or more negative charges don't bind their last electrons, which only the basis holds in. Open shells are unrestricted. Several fillings of the centre's open shell were tried where its levels lie close. ", "water": "With outer waters, a water molecule's chemical potential is the step from (H₂O)₁₂ to (H₂O)₁₃, by the means of about 16 searches of each. Without them, it's that of one molecule in the continuum, at 55.34 mol/L.", "electrons": "The electron is at the standard hydrogen electrode, with H₂ gas at 1 bar calculated in the same method.", "properties": "Charges, spins and Wiberg's bond orders are of ωB97M-V's orbitals in SMD, in intrinsic atomic orbitals that are built on the free atoms' Hartree–Fock orbitals. The frontier levels are that calculation's too, where the lowest empty one is often a diffuse state, and the dipole is about the centre of mass.", "tests": "Of 464 species that were searched again with twice the starts, 13 came out over 14 kJ/mol lower with outer waters, which is 2.5 powers of ten in a constant, and 13 as much higher. The largest fall was 25 kJ/mol. Of 925 searches of outer waters on ions that had several, 1 ended over 25 kJ/mol above their middle one, or the lower of two. Such a stray is left out, but wouldn't be noticed in a complex with a ligand, which nearly always has only one. In 189 reactions with no outer waters, ωB97M-V/def2-QZVPPD was 2.9 kJ/mol from the main method on average (4.2% of their free energies' mean size). In 189 reactions with no outer waters, ωB97M-V by Psi4 was 0.9 kJ/mol from the main method on average (1.3% of their free energies' mean size).", "runs": "The runs below include those on rival forms, whose warnings needn't apply to the forms that are used."}, "results": [{"model": "with 12 outer waters", "equation": "[Co(OH)(H₂O)₅]²⁺ + H⁺ + e⁻ ⇌ [Co(H₂O)₆]²⁺", "known_error": "Against 76 potentials that were measured, or follow from measured constants, ωB97M-V's values with 12 outer waters were 0.20 V off on average (34% of their mean size), with a mean error of +0.12. The other methods' average misses were: PBE0-D3(BJ) 0.19, r²SCAN-D4 0.31, CCSD(T) 0.08 (on 12). Between like-charged cases that differ only in the ion or the ligand, the 104 changes were off by 35% of their measured mean size, and 96% of the 83 of 0.2 V or more had the right sign. Within one oxidation state, the 46 changes were off by 14% of their measured mean size, and 100% of the 35 of 0.2 V or more had the right sign. The check of ωB97M-V, whose marks were 0.3 V, 50% and 85%, was passed. For the 7 with this case's charges, the mean error was +0.11, with a standard deviation of 0.21. For the 7 with this ion, the mean error was +0.07, with a standard deviation of 0.13. For the 47 with only water's ligands, the mean error was +0.14, with a standard deviation of 0.27.", "scatter": "Independent searches of one solute's outer waters scatter by about 6 kJ/mol, which here is a standard deviation of about 0.05 in the value.", "standard potential against the hydrogen electrode, in V": {"ωB97M-V": 1.92, "PBE0-D3(BJ)": 2.06, "r²SCAN-D4": 1.07}, "agreement": "The 3 methods agree in sign, and span 0.99, or 52% of ωB97M-V's value. They share the structures and the model of the water, whose errors aren't in that spread."}, {"model": "with no outer waters", "equation": "[Co(OH)(H₂O)₅]²⁺ + H⁺ + e⁻ ⇌ [Co(H₂O)₆]²⁺", "known_error": "Against 76 potentials that were measured, or follow from measured constants, ωB97M-V's values with no outer waters were 0.47 V off on average (83% of their mean size), with a mean error of +0.43. The other methods' average misses were: PBE0-D3(BJ) 0.36, r²SCAN-D4 0.27, LC-ωPBE-D3(BJ) 0.44, CCSD(T) 0.29 (on 12). Between like-charged cases that differ only in the ion or the ligand, the 104 changes were off by 29% of their measured mean size, and 99% of the 83 of 0.2 V or more had the right sign. Within one oxidation state, the 46 changes were off by 18% of their measured mean size, and 100% of the 35 of 0.2 V or more had the right sign. The check of ωB97M-V, whose marks were 0.3 V, 50% and 85%, was missed. For the 7 with this case's charges, the mean error was +0.40, with a standard deviation of 0.06. For the 7 with this ion, the mean error was +0.54, with a standard deviation of 0.31. For the 47 with only water's ligands, the mean error was +0.43, with a standard deviation of 0.37.", "standard potential against the hydrogen electrode, in V": {"ωB97M-V": 2.46, "PBE0-D3(BJ)": 2.62, "r²SCAN-D4": 1.67, "LC-ωPBE-D3(BJ)": 2.45}, "agreement": "The 4 methods agree in sign, and span 0.95, or 39% of ωB97M-V's value. They share the structures and the model of the water, whose errors aren't in that spread.", "in_another_continuum": {"ωB97M-V in C-PCM": 2.68}}], "change_per_unit_of_pH_V": -0.059, "free_energy's_parts_kJ_per_mol, with H₂ as the reductant": {"ωB97M-V energy in a vacuum": -286.9, "ωB97M-V SMD solvation": 50.8, "B3LYP-D4 nuclear motion, with spin and symmetry": -1.3, "total with no outer waters": -237.4, "ωB97M-V change to the model with outer waters": 52.3, "total with 12 outer waters": -185.1}, "second_search": {"about": "The species were searched again, with twice the starts and other random numbers, and their outer waters once more. The record's other values are the first search's.", "equation": "[Co(OH)(H₂O)₅]²⁺ + H⁺ + e⁻ ⇌ [Co(H₂O)₆]²⁺", "ωB97M-V's standard potential against the hydrogen electrode, in V": {"with 12 outer waters": 1.9, "with no outer waters": 2.49}, "ωB97M-V_free_energy_above_the_first_search's_form_with_no_outer_waters_kJ_per_mol": {"[Co(OH)(H₂O)₅]²⁺": 1.9, "[Co(H₂O)₆]²⁺": -1.3}}, "species": [{"species": "[Co(OH)(H₂O)₅]²⁺", "spin": "singlet", "spins_tried": ["singlet", "quintet"], "coordination_number": 6, "shape": "octahedral", "opposite_each_other": ["H₂O and H₂O", "H₂O and H₂O", "H₂O and OH"], "bonds_to_the_centre": [{"donor": "OH", "B3LYP-D4_lengths_Å": [1.832], "ωB97M-V_bond_orders": [0.62]}, {"donor": "H₂O", "B3LYP-D4_lengths_Å": [1.922, 1.924, 1.924, 1.925, 1.983], "ωB97M-V_bond_orders": [0.34, 0.34, 0.34, 0.34, 0.24]}], "ωB97M-V_charges_e": {"Co": 1.5, "OH": -0.52, "H₂O, on average": 0.21}, "most_positive_proton": {"on": "O", "ωB97M-V_charge_e": 0.453, "B3LYP-D4_bond_length_Å": 0.975}, "ωB97M-V_levels_eV": {"highest filled": -10.79, "lowest empty": -0.788}, "ωB97M-V_dipole_D": 3.66, "ωB97M-V_SMD_solvation_energy_kJ_per_mol": -979.6, "B3LYP-D4_zero_point_energy_kJ_per_mol": 376.0, "symmetry_number": 4, "searched": {"relaxations by the learned potential": 660, "constitutions ranked by DFT": 12, "forms that DFT began to relax": 17}, "other_forms": [{"form": "[Co(OH)(H₂O)₅]²⁺", "spin": "quintet", "shape": "octahedral", "donors": {"H₂O": 5, "OH": 1}, "free_energy_above_it_with_no_outer_waters_kJ_per_mol": {"ωB97M-V": 6.7, "PBE0-D3(BJ)": -31.1, "r²SCAN-D4": -0.8, "LC-ωPBE-D3(BJ)": 0.5}}], "B3LYP-D4_harmonic_wavenumbers_cm⁻¹": "39 94 120 142 160 173 191 192 197 219 229 235 248 273 286 404 423 450 487 492 580 597 633 644 664 689 755 778 804 821 844 1003 1561 1571 1580 1584 1590 3684 3690 3694 3703 3718 3757 3762 3768 3774 3777 3788", "B3LYP-D4_atoms_Å": "Co 0.000 0.000 0.000; O -0.028 0.491 1.764; O -1.794 0.590 -0.368; O -0.725 -1.717 0.471; O 1.820 -0.571 0.264; O 0.608 1.762 -0.477; O 0.139 -0.625 -1.877; H -0.902 0.856 1.977; H -2.466 0.184 0.210; H -1.913 1.554 -0.290; H -0.535 -1.917 1.406; H -0.361 -2.454 -0.053; H 1.958 -1.524 0.113; H 2.082 -0.406 1.189; H 0.800 2.249 0.347; H 1.437 1.762 -0.989; H -0.563 -0.265 -2.446; H 0.979 -0.409 -2.320", "forms_compared_with_outer_waters": {"about": "Each is from its own search, and as DFT left it. Their free energies are by ωB97M-V and the learned potential's vibrations, and are unsure by about 10 kJ/mol. ", "forms": [{"form": "[Co(OH)(H₂O)₅]²⁺", "spin": "singlet", "shape": "octahedral", "donors": {"OH": 1, "H₂O": 5}, "free_energy_kJ_per_mol": 0}, {"form": "[Co(OH)(H₂O)₅]²⁺", "spin": "quintet", "shape": "octahedral", "donors": {"H₂O": 5, "OH": 1}, "free_energy_kJ_per_mol": 37}]}, "its_clusters_with_outer_waters": [{"hydrogen_bonds_given_to_the_outer_waters": 11, "hydrogen_bonds_taken_from_them": 2, "ωB97M-V_charge_on_them_e": 0.66, "B3LYP-D4_bonds_to_the_centre_Å": {"OH": [1.878], "H₂O": [1.916, 1.922, 1.93, 1.948, 1.957]}, "ωB97M-V_chemical_potential_less_that_with_no_outer_waters_kJ_per_mol": -68.2}, {"hydrogen_bonds_given_to_the_outer_waters": 10, "hydrogen_bonds_taken_from_them": 3, "ωB97M-V_charge_on_them_e": 0.65, "B3LYP-D4_bonds_to_the_centre_Å": {"OH": [1.878], "H₂O": [1.915, 1.919, 1.931, 1.931, 1.956]}, "ωB97M-V_chemical_potential_less_that_with_no_outer_waters_kJ_per_mol": -70.2}], "the_first_cluster's_B3LYP-D4_atoms_Å": "Co 0.000 0.000 0.000; O -0.551 -0.011 1.796; O -1.641 0.796 -0.588; O -0.765 -1.751 -0.274; O 1.736 -0.755 0.456; O 0.702 1.778 0.202; O 0.631 -0.117 -1.849; H -0.807 0.888 2.078; H -2.441 0.218 -0.440; H -1.841 1.662 -0.118; H -1.337 -2.026 0.484; H -0.037 -2.433 -0.379; H 1.805 -1.673 0.081; H 1.870 -0.821 1.437; H 1.246 1.926 1.025; H 1.221 2.082 -0.583; H -0.037 -0.488 -2.494; H 0.968 0.738 -2.203; O 1.924 -5.618 0.411; H 2.591 -5.577 1.115; H 1.148 -6.020 0.835; O 1.401 -3.161 -0.682; H 1.364 -3.266 -1.668; H 1.583 -4.049 -0.290; O 1.765 2.335 -2.212; H 2.717 2.366 -2.400; H 1.377 3.082 -2.696; O -2.400 -1.845 1.870; H -2.399 -2.444 2.630; H -1.747 -1.104 2.057; O 1.006 -3.316 -3.366; H 1.741 -3.021 -3.924; H 0.299 -2.640 -3.497; O -0.837 2.664 2.918; H 0.145 2.680 2.935; H -1.130 2.884 3.815; O -0.976 -1.361 -3.543; H -1.870 -1.628 -3.194; H -1.136 -0.959 -4.411; O -2.282 3.042 0.644; H -1.756 3.024 1.480; H -1.976 3.826 0.164; O -3.390 -2.083 -2.593; H -3.449 -3.038 -2.440; H -3.569 -1.670 -1.715; O -3.783 -0.775 -0.194; H -3.513 -1.235 0.636; H -4.627 -0.338 -0.005; O 1.652 -0.456 3.115; H 0.705 -0.347 2.794; H 1.645 -1.092 3.845; O 1.876 2.203 2.556; H 2.702 2.696 2.674; H 2.017 1.307 2.939"}, {"species": "[Co(H₂O)₆]²⁺", "spin": "quartet", "spins_tried": ["quartet"], "ωB97M-V_⟨S²⟩": 3.754, "coordination_number": 6, "shape": "octahedral", "bonds_to_the_centre": [{"donor": "H₂O", "B3LYP-D4_lengths_Å": [2.112, 2.113, 2.113, 2.126, 2.126, 2.126], "ωB97M-V_bond_orders": [0.16, 0.16, 0.16, 0.16, 0.16, 0.16]}], "ωB97M-V_charges_e": {"Co": 1.44, "H₂O, on average": 0.09}, "ωB97M-V_spin_on_the_centre": 2.8, "most_positive_proton": {"on": "O", "ωB97M-V_charge_e": 0.436, "B3LYP-D4_bond_length_Å": 0.971}, "ωB97M-V_levels_eV": {"highest filled": -10.672, "lowest empty": 0.311}, "ωB97M-V_dipole_D": 8.37, "ωB97M-V_SMD_solvation_energy_kJ_per_mol": -928.8, "B3LYP-D4_zero_point_energy_kJ_per_mol": 384.8, "B3LYP-D4_symmetric_stretch_of_the_bonds_to_the_centre_cm⁻¹": 346, "symmetry_number": 24, "searched": {"relaxations by the learned potential": 396, "constitutions ranked by DFT": 13, "forms that DFT began to relax": 12}, "other_forms": [{"form": "[Co(H₂O)₅]²⁺", "spin": "quartet", "shape": "trigonal bipyramidal", "donors": {"H₂O": 5}, "free_energy_above_it_with_no_outer_waters_kJ_per_mol": {"ωB97M-V": 27.5, "PBE0-D3(BJ)": 23.6, "r²SCAN-D4": 29.8, "LC-ωPBE-D3(BJ)": 21.7}}], "B3LYP-D4_harmonic_wavenumbers_cm⁻¹": "61i 61 74 86 91 112 128 131 135 137 139 142 151 154 159 248 249 320 332 333 346 374 386 398 404 410 412 533 560 570 575 583 587 1582 1583 1584 1584 1586 1590 3749 3749 3749 3750 3750 3752 3824 3824 3825 3825 3825 3825", "B3LYP-D4_atoms_Å": "Co 0.000 0.000 0.000; O -1.408 1.014 -1.207; O 0.372 -1.289 -1.650; O 1.371 -1.025 1.261; O -0.431 1.270 1.631; O -1.487 -1.363 0.628; O 1.449 1.421 -0.633; H 1.686 -1.883 0.934; H 0.896 -0.914 -2.377; H -0.122 2.187 1.547; H -1.756 -2.023 -0.032; H -1.139 1.896 -1.513; H 1.750 1.345 -1.553; H -1.288 -1.867 1.434; H 0.792 -2.139 -1.438; H 2.170 -0.532 1.507; H -1.691 0.538 -2.005; H -0.113 0.966 2.497; H 2.257 1.475 -0.098", "its_clusters_with_outer_waters": [{"hydrogen_bonds_given_to_the_outer_waters": 12, "hydrogen_bonds_taken_from_them": 6, "ωB97M-V_charge_on_them_e": 0.52, "B3LYP-D4_bonds_to_the_centre_Å": {"H₂O": [2.138, 2.142, 2.143, 2.153, 2.156, 2.156]}, "ωB97M-V_chemical_potential_less_that_with_no_outer_waters_kJ_per_mol": -12.3}, {"hydrogen_bonds_given_to_the_outer_waters": 12, "hydrogen_bonds_taken_from_them": 3, "ωB97M-V_charge_on_them_e": 0.63, "B3LYP-D4_bonds_to_the_centre_Å": {"H₂O": [2.072, 2.134, 2.137, 2.148, 2.15, 2.172]}, "ωB97M-V_chemical_potential_less_that_with_no_outer_waters_kJ_per_mol": -23.4}, {"hydrogen_bonds_given_to_the_outer_waters": 12, "hydrogen_bonds_taken_from_them": 4, "ωB97M-V_charge_on_them_e": 0.59, "B3LYP-D4_bonds_to_the_centre_Å": {"H₂O": [2.073, 2.13, 2.151, 2.156, 2.162, 2.167]}, "ωB97M-V_chemical_potential_less_that_with_no_outer_waters_kJ_per_mol": -14.9}], "the_first_cluster's_B3LYP-D4_atoms_Å": "Co 0.000 0.000 0.000; O -0.692 1.657 -1.170; O 0.175 -1.227 -1.764; O 0.687 -1.641 1.194; O -0.234 1.152 1.804; O -2.068 -0.550 0.266; O 2.023 0.636 -0.274; H 1.101 -2.309 0.602; H 0.461 -0.751 -2.586; H -1.033 1.710 1.687; H -2.422 -0.985 -0.545; H -1.360 2.135 -0.635; H 2.147 1.153 -1.101; H -2.154 -1.203 0.998; H 0.845 -1.932 -1.601; H 1.419 -1.347 1.809; H -1.175 1.373 -1.999; H -0.403 0.629 2.630; H 2.730 -0.053 -0.225; O -2.492 -1.604 -2.211; H -2.885 -2.447 -2.482; H -1.518 -1.745 -2.165; O -1.660 -2.229 2.405; H -0.753 -2.254 2.012; H -1.919 -3.148 2.570; O 1.597 -1.211 5.209; H 0.708 -0.924 4.890; H 1.480 -2.131 5.491; O -1.875 0.847 -3.443; H -2.258 -0.009 -3.157; H -1.023 0.601 -3.863; O -2.602 2.174 0.791; H -2.827 1.230 0.660; H -3.427 2.632 1.015; O 2.718 -0.814 2.741; H 2.436 -1.023 3.665; H 2.678 0.169 2.667; O 3.856 -1.331 0.260; H 4.813 -1.214 0.156; H 3.674 -1.285 1.225; O 1.998 -3.014 -0.794; H 2.835 -2.569 -0.525; H 2.204 -3.951 -0.930; O -0.750 -0.292 4.070; H -1.401 0.130 4.650; H -1.218 -1.048 3.638; O 1.685 2.266 -2.438; H 2.051 3.148 -2.599; H 0.811 2.394 -2.008; O 2.451 1.914 2.179; H 1.479 1.903 2.290; H 2.524 1.639 1.240; O 0.792 0.208 -3.985; H 1.339 -0.125 -4.712; H 1.257 0.996 -3.616"}], "run_times": ["a search by a learned potential (OrbMol-v2, with a cheap continuum), with single points by B3LYP-D4 in C-PCM water in PySCF, 6 runs (3 to 22 atoms): 18 to 286 s each on 8 vCPUs (AMD EPYC).", "relaxation of the likeliest forms by B3LYP-D4 in C-PCM water, in PySCF, 11 runs (16 to 22 atoms): 169 to 1,534 s each on 8 vCPUs (AMD EPYC, Intel Xeon).", "a search by a learned potential (OrbMol-v2, with a cheap continuum), with single points and forces by B3LYP-D4 in C-PCM water in PySCF, 3 runs (18 to 22 atoms): 105 to 278 s each on 8 vCPUs (AMD EPYC, Intel Xeon).", "relaxation of the likeliest forms by B3LYP-D4 in C-PCM water, in PySCF (3 atoms): 17 s on 4 vCPUs (AMD EPYC).", "vibrations by B3LYP-D4 in C-PCM water, in PySCF, 2 runs (2 to 3 atoms): 5 to 7 s each on 4 vCPUs (AMD EPYC).", "def2-TZVPD single points in PySCF, in four functionals in SMD water, and in ωB97M-V also in C-PCM and a vacuum, 24 runs (2 to 19 atoms): 5 to 696 s each on 4 vCPUs (AMD EPYC, Intel Xeon).", "vibrations by B3LYP-D4 in C-PCM water, in PySCF, 8 runs (16 to 19 atoms): 204 to 411 s each on 16 vCPUs (AMD EPYC, Intel Xeon).", "a search of outer waters by a learned potential (OrbMol-v2, with a cheap continuum), 10 runs (54 to 55 atoms): 528 to 1,038 s each on 32 vCPUs (AMD EPYC, Intel Xeon).", "relaxation with outer waters by B3LYP-D4 in C-PCM water, in PySCF, 10 runs (54 to 55 atoms): 916 to 1,985 s each on 16 vCPUs (AMD EPYC, Intel Xeon).", "def2-TZVPD single points in PySCF, in three functionals in SMD water, 10 runs (54 to 55 atoms): 1,061 to 1,924 s each on 16 vCPUs (AMD EPYC, Intel Xeon).", "vibrations with outer waters by B3LYP-D4 in C-PCM water, in PySCF, 18 runs (54 to 55 atoms): 1,474 to 2,771 s each on 32 vCPUs (AMD EPYC, Intel Xeon).", "a search by a learned potential (OrbMol-v2, with a cheap continuum), with single points by B3LYP-D4 in C-PCM water in PySCF, 5 runs (18 to 22 atoms): 147 to 278 s each on 16 vCPUs (AMD EPYC, Intel Xeon).", "a search by a learned potential (OrbMol-v2, with a cheap continuum), with single points and forces by B3LYP-D4 in C-PCM water in PySCF, 3 runs (18 to 22 atoms): 179 to 305 s each on 16 vCPUs (AMD EPYC, Intel Xeon).", "relaxation by B3LYP-D4 in C-PCM water, in PySCF (2 atoms): 17 s on 4 vCPUs (AMD EPYC)."]}